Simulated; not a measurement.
{"formula": "MnIn2GaO6", "space_group": "P1", "property": "magnetic ground state among collinear orders", "method": {"name": "r²SCAN+U (U = 1.7 eV on Mn)", "program": "dft", "known_error": "On oxides and halides with a U in our tests, it told rightly whether a magnet has a net moment or is an antiferromagnet in 158 of 184, missed measured ordered moments by 0.3 μB on average, and gave an order to 10 of 11 that really have none. Its competing phases and elements may have used any of our builds. Put on one zero, their energies agreed within 0.13 meV per atom in nine of ten, but about one magnetic run in fifty ended in another state."}, "notes": ["The moments are spins alone, and a site's is that within a sphere whose radius is about 0.4 of its atom's shortest bond.", "A label such as O3 counts that element's sites, in the structure's order.", "In our tests on oxides, the gap in r²SCAN with a U missed measured ones by 0.5 eV on average, and was about as often too wide as too narrow."], "caution": "Some of these results are doubtful; see the notes after them.", "structure": {"cell": {"a": 5.204, "b": 5.278, "c": 5.481, "alpha": 62.02, "beta": 89.69, "gamma": 61.61}, "sites": [["Mn", "1a", 0, 0, 0], ["In", "1a", 0.2127, 0.5654, 0.6409], ["In", "1a", 0.7158, 0.563, 0.1394], ["Ga", "1a", 0.4979, 0.9966, 0.4933], ["O", "1a", 0.1308, 0.0841, 0.2827], ["O", "1a", 0.2781, 0.0815, 0.7964], ["O", "1a", 0.402, 0.4488, 0.3183], ["O", "1a", 0.6161, 0.5213, 0.776], ["O", "1a", 0.7864, 0.837, 0.2881], ["O", "1a", 0.8882, 0.8326, 0.8006]], "relaxed_in": "r²SCAN+U (U = 1.7 eV on Mn)", "starting_structure": "a calculated one from the Alexandria database"}, "values": {"magnetic_order": "antiferromagnetic", "kind_of_order_is_decided_in_this_method": false, "net_moment_μB_per_formula_unit": 0.0, "site_moments_μB": {"Mn": [3.35, -3.35], "O3": [0.04, -0.04], "O4": [0.05, -0.05]}, "list_of_orders": [{"order": "the ground state's order (spins opposed in none of the Mn–Mn pairs at 5.20 Å, all at 5.28 Å and all at 5.48 Å)", "energy_meV_per_magnetic_atom": -0.5}, {"order": "parallel spins", "energy_meV_per_magnetic_atom": 0}, {"order": "spins opposed in all of the Mn–Mn pairs at 5.20 Å, none at 5.28 Å and none at 5.48 Å", "energy_meV_per_magnetic_atom": 0.1}, {"order": "spins opposed in half of the Mn–Mn pairs at 5.20 Å, all at 5.28 Å and all at 5.48 Å", "energy_meV_per_magnetic_atom": 0.9}]}, "ground_state": {"method": "r²SCAN+U", "program": "dft", "energy_above_hull_meV_per_atom": 57}, "notes_on_the_results": {"notes": ["By their coarse meshes of k-points, the list's energies can be several meV off.", "The magnetic order is undecided, since the lowest states are too close to rank with confidence. One of them has a net moment of 4.0 μB per formula unit, and the values are for another. Spins are parallel out to 5.20 Å, and opposed in all of the Mn–Mn pairs at 5.28 Å and in all at 5.37 Å. The spins form alternating (011) layers, 4.3 Å apart.", "This is the lowest state found from nine collinear starts. The list's distances and energies, per Mn, are from rougher runs with fewer k-points, on the structure relaxed from parallel spins. With the full k-points, and relaxed only where that promised a gain, this state lies 0.5 meV per Mn below parallel spins. Relaxing this order promised next to no gain, so its structure is the one to which the parallel start relaxed. The gap depends on the order: in r²SCAN+U and on the same k-points, another state, with a net moment of 4.0 μB per formula unit, has a gap that is 0.30 eV narrower. The list leaves out further states, from +1.2 up.", "The electrons with a U may settle in several states, and this is the lowest that a search found in this cell."]}}